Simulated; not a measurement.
{"formula": "YbS", "space_group": "Fm-3m", "property": "the elastic constants, and the bulk, shear and Young's moduli", "method": {"name": "small strains, starting from the crystal as relaxed in revTPSS", "program": "VASP 6.6.1", "run_in": "revTPSS", "as_run": ["VASP strained the relaxed crystal, in revTPSS."], "in_general": "The cell is strained slightly along each independent direction, its atoms are relaxed, and the elastic constants are read from the stresses, in the ground state's own method and magnetic order. The moduli are Hill's means for a dense polycrystal at 0 K. They say how a perfect crystal gives at first, and nothing of when it yields or breaks. Our DFT code, VASP or ABINIT gives the forces and stresses, and our own scripts fit the constants to them. Outside our DFT code they also relax the atoms, and they correct VASP's stress for its cutoff."}, "notes": ["VASP strained the relaxed crystal, in revTPSS."], "structure": {"cell": {"a": 5.503}, "sites": [["Yb", "4a", 0, 0, 0], ["S", "4b", 0.5, 0.5, 0.5]], "relaxed_in": "revTPSS", "starting_structure": "a measured one from the Crystallography Open Database"}, "values": {"bulk_modulus_in_GPa": 73, "shear_modulus_in_GPa": 56, "Young's_modulus_in_GPa": 134}, "notes_on_the_results": {"notes": ["Elastic constants in GPa (atoms relaxed under strains of about 2%): C₁₁ = 198, C₁₂ = 10.6, C₄₄ = 39.5.", "A polycrystal, by Hill's mean: bulk modulus 73.0 GPa, shear modulus 56.3 GPa, Young's modulus 134 GPa, Poisson's ratio 0.19."]}, "run_times": {"this_calculation": ["The learned potential PET-OMat, finite-difference Hessian to precondition DFT's relaxation, 2 runs (2 atoms): 1 s each on 4 vCPUs (Intel Xeon).", "VASP, revTPSS relaxation in a fixed cell for the elastic constants, 2 runs (2 atoms, 21×21×21 k-mesh, 1 step): 10 to 11 min each on 16 vCPUs (AMD EPYC).", "Together these used 5.7 vCPU-hours."]}}